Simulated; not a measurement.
{"formula": "Mn3Cr3Sn2O16", "space_group": "Cm", "property": "relaxed structure and formation energy", "method": {"name": "r²SCAN+U (U = 1.7 eV on Mn and 1 eV on Cr)", "program": "dft", "known_error": "On oxides and halides with a U in our tests, it missed measured formation enthalpies by 0.03 eV per atom and volumes by 1% on average. Its competing phases and elements may have used any of our builds. Put on one zero, their energies agreed within 0.13 meV per atom in nine of ten, but about one magnetic run in fifty ended in another state."}, "notes": ["A learned potential took the relaxation's first steps, and DFT finished it. No distortion of lower symmetry was looked for, except any that an order of spins or orbitals brings, so the crystal may be unstable against one.", "The values with spin–orbit coupling rest on a further run, with no atom moved and the spins started along c. All the others leave it out.", "The hull is built from a list of measured and predicted phases of these elements, in the same method. Most of those were relaxed by a learned potential and then loosely by DFT, which in a few left the potential's cell as it was.", "The energies of the metals with a U, and of O₂, F₂ and Cl₂, each have a shift that is fitted to measured formation enthalpies.", "A label such as Mn1 counts that element's sites, in the structure's order.", "The formation energy is relative to Mn's fitted energy, Cr's fitted energy, grey Sn and O₂'s fitted energy.", "In our tests on oxides, the gap in r²SCAN with a U missed measured ones by 0.5 eV on average, and was about as often too wide as too narrow.", "r²SCAN+U can choose the wrong magnetic order, or give one to a crystal that really has none."], "caution": "Some of these results are doubtful; see the notes after them.", "values": {"formation_energy_eV_per_atom": -1.845, "energy_above_hull_meV_per_atom": 118, "band_gap_eV": 0.51, "gap_is_direct": true, "least_direct_gap_eV": 0.51, "density_g_per_cm3": 5.06, "volume_Å3_per_atom": 11.14, "magnetic_order": "ferromagnetic", "kind_of_order_is_decided_in_this_method": false, "net_moment_μB_per_formula_unit": 15.0, "formation_energy_with_spin_orbit_eV_per_atom": -1.843, "band_gap_with_spin_orbit_eV": 0.51, "dimensions_of_bonding": 3, "is_polar": true, "nearest_neighbours_Å": {"Cr–O": 1.85, "Mn–O": 1.88, "Sn–O": 2.02}, "neighbours": {"Mn1 and Mn2": "6 O at 1.88 to 1.95 Å [MnO₆ octahedron, angles 81 to 98°]", "Cr1 and Cr2": "6 O at 1.85 to 1.97 Å [CrO₆ octahedron, angles 81 to 99°]", "Sn1 and Sn2": "6 O at 2.02 to 2.12 Å [SnO₆ octahedron, angles 73 to 97°]", "O1 and O6": "2 Mn at 1.91 Å and 1 Sn at 2.02 to 2.11 Å", "O2 and O8": "1 Mn at 1.89 Å and 2 Cr at 1.93 to 1.95 Å", "O3 and O5": "2 Mn at 1.90 Å and 1 Cr at 1.95 to 1.97 Å", "O4 and O7": "2 Cr at 1.89 to 1.90 Å and 1 Sn at 2.04 to 2.12 Å", "O9, O10, O11 and O12": "1 Cr at 1.85 to 1.96 Å, 1 Mn at 1.88 to 1.95 Å and 1 Sn at 2.04 to 2.10 Å"}, "shortest_distances_of_other_pairs_Å": {"Mn–Mn": 2.84, "Mn–Cr": 2.86, "Cr–Cr": 2.86, "Mn–Sn": 3.02, "Cr–Sn": 3.12}, "lowest_mixture_of_other_formulas": [{"formula": "MnSnO4", "space_group": "Pbcn", "share_of_atoms": 0.5, "formation_energy_eV_per_atom": -1.909, "structure_is_from": "our own calculations"}, {"formula": "CrO2", "space_group": "P4_2/mnm", "share_of_atoms": 0.375, "formation_energy_eV_per_atom": -2.077, "structure_is_from": "the Materials Project"}, {"formula": "MnO2", "space_group": "P4_2/mnm", "share_of_atoms": 0.125, "formation_energy_eV_per_atom": -1.836, "structure_is_from": "the Materials Project"}], "energy_above_that_mixture_meV_per_atom": 118}, "structure": {"cell": {"a": 9.97, "b": 5.731, "c": 9.358, "beta": 90.04}, "sites": [["Mn", "2a", 0, 0, 0], ["Mn", "4b", 0.0874, 0.2524, 0.4991], ["Cr", "2a", 0.3371, 0, 0.4922], ["Cr", "4b", 0.2513, 0.2499, 0.9949], ["Sn", "2a", 0.5048, 0, 0.7735], ["Sn", "2a", 0.8427, 0, 0.2755], ["O", "2a", 0.0142, 0, 0.3901], ["O", "2a", 0.1659, 0, 0.0985], ["O", "2a", 0.1691, 0, 0.5979], ["O", "2a", 0.3372, 0, 0.898], ["O", "2a", 0.5104, 0, 0.3921], ["O", "2a", 0.6546, 0, 0.6146], ["O", "2a", 0.695, 0, 0.1126], ["O", "2a", 0.8412, 0, 0.8904], ["O", "4b", 0.0919, 0.2437, 0.892], ["O", "4b", 0.2557, 0.2422, 0.3938], ["O", "4b", 0.4121, 0.2774, 0.1145], ["O", "4b", 0.432, 0.2219, 0.6127]], "relaxed_in": "r²SCAN+U (U = 1.7 eV on Mn and 1 eV on Cr)", "before_relaxation": {"source": "a calculated one from the Alexandria database", "space_group": "Cm", "cell": {"a": 10.164, "b": 5.848, "c": 9.49, "beta": 90.11}, "sites": [["Mn", "2a", 0, 0, 0], ["Mn", "4b", 0.0866, 0.2524, 0.4994], ["Cr", "2a", 0.3369, 0, 0.4937], ["Cr", "4b", 0.2518, 0.2506, 0.9962], ["Sn", "2a", 0.5042, 0, 0.7748], ["Sn", "2a", 0.8415, 0, 0.2774], ["O", "2a", 0.0138, 0, 0.3896], ["O", "2a", 0.1665, 0, 0.0975], ["O", "2a", 0.1684, 0, 0.5978], ["O", "2a", 0.3365, 0, 0.8976], ["O", "2a", 0.509, 0, 0.3932], ["O", "2a", 0.6536, 0, 0.6158], ["O", "2a", 0.6944, 0, 0.1138], ["O", "2a", 0.8405, 0, 0.8915], ["O", "4b", 0.0915, 0.2442, 0.8929], ["O", "4b", 0.255, 0.2423, 0.3943], ["O", "4b", 0.4111, 0.2783, 0.1157], ["O", "4b", 0.4312, 0.2214, 0.6138]]}}, "notes_on_the_results": {"notes": ["Through its 6 O, Mn1 shares edges with 4 Cr and 1 Sn, and corners with 2 Sn. Through its 6 O, Mn2 shares edges with 2 Mn, 2 Cr and 1 Sn, and corners with 2 Sn. Through its 6 O, Cr1 shares edges with 4 Mn and 1 Sn, and corners with 2 Sn. Through its 6 O, Cr2 shares edges with 2 Mn, 2 Cr and 1 Sn, and corners with 2 Sn. Through its 6 O, Sn1 shares edges with 2 Mn and 1 Cr, and corners with 2 Mn and 4 Cr. Through its 6 O, Sn2 shares edges with 1 Mn and 2 Cr, and corners with 4 Mn and 2 Cr.", "No other structure of this formula was found to lie lower.", "The magnetic order is undecided, since the lowest states are too close to rank with confidence.", "Occupations of the d shells' natural orbitals, out of 1 for each spin, with U = 1 eV on Cr and 1.7 eV on Mn: Mn1, majority 0.99 × 3, 0.52, 0.51 and minority 0.33, 0.30, 0.13, 0.11, 0.10; Mn2, majority 0.99 × 3, 0.52, 0.50 and minority 0.33, 0.31, 0.13, 0.11, 0.10; Cr1, majority 0.97 × 2, 0.43, 0.39, 0.36 and minority 0.32, 0.31, 0.20, 0.12 × 2; Cr2, majority 0.97, 0.96, 0.44, 0.39, 0.37 and minority 0.32 × 2, 0.19, 0.13, 0.12.", "The electrons with a U may settle in several states, and this is the lowest that a search found in this cell.", "The band gap is direct, at the zone-boundary point k = (1, 0, 0). Both edges of the gap belong to the majority spin. Here k is in the reciprocal axes of the conventional cell."]}, "run_times": {"relaxation_and_ground_state": ["The learned potential PET-OMat, first guess at the structure, which DFT may not use (24 atoms): 12 s on 4 vCPUs (AMD EPYC).", "r²SCAN+U single point, 10 runs (24 atoms): from 22 s (24 k-points, spin-polarised, light settings) to 68 s (36 k-points, spin-polarised) on 4 vCPUs (AMD EPYC), summing to 7.6 min.", "r²SCAN+U single point, 53 runs (spin-polarised): from 14 s (24 atoms, 75 k-points, light settings) to 50 s (48 atoms, 54 k-points, light settings) on 16 vCPUs, summing to 24 min.", "r²SCAN+U search for the lowest filling of the orbitals, 2 runs (24 atoms, 16 k-points, spin-polarised, light settings): 33 s to 3.2 min each on 4 vCPUs (AMD EPYC).", "r²SCAN+U relaxation (24 atoms, 60 k-points, spin-polarised, 7 steps): 51 s on 16 vCPUs (Intel Xeon).", "r²SCAN+U single point with band energies, 3 runs (24 atoms, spin-polarised): from 22 s (50 k-points, bands at 15 k-points) to 82 s (160 k-points, bands at 144 k-points) on 16 vCPUs (AMD EPYC), summing to 2.6 min.", "r²SCAN+U+SOC single point with band energies (24 atoms, 50 k-points, bands at 15 k-points): 49 s on 16 vCPUs (AMD EPYC).", "Together these used 8.3 vCPU-hours."]}}